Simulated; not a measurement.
{"formula": "Pb2AcPaS6", "space_group": "R3", "property": "refractive index and optical absorption", "method": {"name": "r²SCAN+rVV10 by independent particles, moved to HSE06's gap, without excitons, local fields, phonons or spin–orbit coupling", "program": "dft", "known_error": "In our tests on 54 crystals with direct gaps over 1.2 eV, it missed the refractive index measured below the gap by 3% on average, while Abbe numbers were about a quarter too high, and absorption near the edge was often only half the measured."}, "notes": ["If p, d or f levels of Pb and Pa form a band edge, spin–orbit coupling mixes them, which can brighten a weak or forbidden transition, though not one that parity forbids, and can shrink the spread between polarisations. r²SCAN+rVV10 misplaces the f levels of Pa, so the transitions from or to them are unreliable.", "The onsets share the error of HSE06's gap. In our three tests on gaps that end in an empty f level, HSE06 without spin–orbit coupling lay 0 to 1.1 eV above the measured optical gap.", "The remaining notes are on the crystal's structure and ground state.", "Few compounds of Pa have been made, so a missing competing phase is likelier than usual.", "Without spin–orbit coupling, the gap in r²SCAN+rVV10 of a compound of Pb, Bi or Po can be far wider than the real one, as it is in PbTe and Bi₂Te₃.", "With spin–orbit coupling a gap in r²SCAN+rVV10 is usually too narrow, so it needn't be nearer the real one than the gap without."], "caution": "Some of these results are doubtful; see the notes after them.", "values": {"refractive_index_at_long_wavelengths": 2.57, "electronic_permittivity": 6.58, "refractive_index_at_589_nm": 2.76, "refractive_index_at_589_nm_by_polarisation": {"across c": 2.78, "along c": 2.7}, "birefringence_at_long_wavelengths": 0.075, "birefringence_at_589_nm": 0.089, "abbe_number": 9.9, "onset_of_direct_absorption_at_1_per_μm_eV": 2.98, "onset_above_band_gap_eV": 0.29, "onset_of_direct_absorption_at_10_per_μm_eV": 3.25, "direct_absorption_at_589_nm_per_μm": 0, "efficiency_of_an_ideal_solar_cell_0.5_μm_thick_by_direct_absorption_percent": 4.2}, "structure": {"cell": {"a": 7.332, "c": 18.65}, "sites": [["Pb", "3a", 0, 0, 0], ["Pb", "3a", 0, 0, 0.4929], ["Ac", "3a", 0, 0, 0.2084], ["Pa", "3a", 0, 0, 0.6996], ["S", "9b", 0.0011, 0.382, 0.4373], ["S", "9b", 0.0555, 0.6697, 0.2746]], "relaxed_in": "r²SCAN+rVV10", "starting_structure": "a calculated one from the Alexandria database"}, "ground_state": {"method": "r²SCAN+rVV10", "program": "dft", "energy_above_hull_meV_per_atom": 62, "magnetic_order": "none"}, "notes_on_the_results": {"notes": ["Every transition is moved up by 0.97 eV, which makes the least direct gap 2.87 eV, as in HSE06. The band gap in HSE06 is 2.69 eV, and without phonons nothing is absorbed between the two.", "The transition across r²SCAN+rVV10's least direct gap, at Γ, is forbidden or nearly so: its Kane energy 2|p|²/m is under 0.01 eV. The first transition at that point whose mean Kane energy is 1 eV or more lies 0.75 eV higher.", "Some polarisation reaches 1 per μm at 2.96 eV, and at 3.12 eV all of them do, a spread of 0.16 eV. By axis, it is first reached at 3.12 eV across c and 2.96 eV along c.", "Up to 10 eV, the mean ε₂, smoothed by 0.1 eV, has a peak of 13 at 5.3 eV.", "Sunlight (AM1.5G) offers 4.1 mA/cm² above the band gap of 2.69 eV, of which a film 500 nm thick on a mirror, with no reflection at its front, absorbs 1.9 by direct transitions. With only the radiative loss of a perfect absorber with that gap, a film's efficiency would be 4.2%.", "Spin–orbit coupling, which is left out, narrows the least direct gap by 0.23 eV, and may move the onsets by as much. The Abbe number would be lower, with the edge so near to blue light."]}, "run_times": {"this_property": ["HSE06 single point with band energies (10 atoms, 50 k-points, bands at 3 k-points): 4.9 min on 16 vCPUs (Intel Xeon).", "r²SCAN+rVV10 single point with independent-particle optics, 2 runs (10 atoms, 4×4×4 k-mesh): 1.7 min (1 k-point for the optics, 43 empty bands) and 18 min (76 empty bands, k·p interpolation between the k-points) on 4 vCPUs (Intel Xeon).", "Together these used 2.6 vCPU-hours."]}}